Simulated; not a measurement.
{"formula": "Pd2V3TeS6", "space_group": "P-62m", "property": "optical response and colour of a metal", "method": {"name": "r²SCAN", "program": "dft", "known_error": "In our tests on 21 metals, its reflectance near 633 nm missed the measured one by 4 percentage points in the median, but by 19 to 28 in copper, TiN and AuAl₂, and in an earlier test by 38 in VN."}, "notes": ["The spectrum is that of independent particles, without local fields or spin–orbit coupling. The free electrons' damping isn't calculated, but taken as 0.1 eV. The transitions between bands are smeared by 0.1 eV, and their lifetimes, which would smooth peaks and dips, are left out.", "A reflectance is a flat surface's at normal incidence, and the colour is that of its mirror reflection in daylight. They and ε are means over polarisations. The film is free-standing and has that mean ε, and the sunlight is AM1.5G. The sphere is far smaller than the wavelength, and a value for a range is a mean over photon energy.", "The lowest plasmon is taken as the first energy at which ε₁ rises through zero with an ε₂ under 2, or under 5 if that zero is sharp. The strongest peak of energy loss can lie far higher. Over 8 eV ε₁ often grazes zero, so the plasmon can be many eV wide, and another zero could have counted. Its energy hasn't been tested against measurement."], "structure": {"cell": {"a": 5.454, "c": 7.773}, "sites": [["Pd", "2c", "1/3", "2/3", 0], ["V", "3g", 0.3487, 0, 0.5], ["Te", "1a", 0, 0, 0], ["S", "2e", 0, 0, 0.3303], ["S", "4h", "1/3", "2/3", 0.3061]], "relaxed_in": "r²SCAN", "starting_structure": "a calculated one, made by putting other elements into a structure from the Materials Project or the Crystallography Open Database and relaxing it with the learned potential PET-OMat"}, "values": {"unscreened_plasma_energy_of_free_electrons_eV": 2.24, "least_unscreened_plasma_energy_over_polarisations_eV": 1.37, "polarisation_of_plasmon_and_onset": "across c", "lowest_plasmon_eV": 21.52, "interband_onset_eV": null, "reflectance_percent": {"450 nm": 42, "550 nm": 47, "633 nm": 47, "650 nm": 46}, "permittivity_at_633_nm": {"ε1": 11, "ε2": 17}, "interband_ε2": {"0.5 eV": 29, "0.75 eV": 28, "1 eV": 20, "1.25 eV": 12, "1.5 eV": 15, "2 eV": 18, "3 eV": 8.6, "5 eV": 11}, "colour_CIELAB": {"L*": 74, "a*": -3, "b*": 5, "C*": 5}, "sunlight_absorbed_by_an_opaque_piece_percent": 54, "daylight_through_a_10_nm_film_percent": 27, "width_of_hyperbolic_range_eV": 0.0, "absorption_of_a_small_sphere_in_water_um2_per_um3": {"400 to 700 nm": 15, "700 to 1350 nm": 6.0}, "mean_interband_ε2_from_800_to_2500_nm": 19}, "ground_state": {"method": "r²SCAN", "program": "dft", "energy_above_hull_meV_per_atom": 102, "magnetic_order": "none"}, "notes_on_the_results": {"notes": ["The free electrons' plasma energy is 2.24 eV (2.6 across c and 1.4 along c). The plasmon is given for light polarised across c, where the crystal conducts best. That polarisation's ε₁ first rises through zero at 0.98 eV, but with an ε₂ of 13 that is too damped to count as a plasmon. The lowest zero that is sharp, or has little loss, is the plasmon at 21.52 eV.", "Up to 8 eV, the mean ε₂ of the transitions between bands has local peaks of 19 at 2.1 eV and 14 at 3.7 eV. For light polarised across c, the ε₂ of the transitions between bands is already over 1 at 0.3 eV, the lowest energy that is looked at, so no onset is given. A clear window, in which it stays under 1 just above the plasmon, is looked for only where the plasmon lies under 5 eV.", "At 633 nm, depending on the polarisation, it reflects 48% across c and 45% along c, a contrast of 3 points.", "Between 0.5 and 5 eV, a small sphere of it in water absorbs with its most prominent peak at 2.88 eV, where its cross-section for each volume is 26 μm² per μm³ and ε is −0.14 + 7.8i for the polarisation that absorbs most. By 5 eV that cross-section has risen further, to 48. The sphere's plasmon needs ε₁ near −3.5 and a small ε₂.", "From 0.3 eV, the lowest energy that is looked at, to 0.97 eV, ε₁ is negative for one polarisation and positive for another, and that is the widest of several such stretches. But to count as hyperbolic it has to be larger in size than ε₂ in both, and no such range is 0.05 eV wide. Within that stretch it comes nearest at 0.54 eV, where ε is −15 + 28i across c and 17 + 30i along c."]}, "run_times": {"this_property": ["r²SCAN single point with independent-particle optics (12 atoms, 384 k-points, 149 bands, k·p interpolation between the k-points): 2.1 min on 4 vCPUs (Intel Xeon)."]}}